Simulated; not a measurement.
{"series": "Wet etching of MoO₂(OH)–OMoO₂OH, with no further water molecules", "what_changes": "the etchant", "about": "These values are gathered from the members' own records, and the series may have further members that aren't given here. A pair of members is compared in the methods that have both. The methods disagree on it if two put it in opposite orders, each by more than any stated margin, and it's otherwise too close to tell if one is within that margin. Signs are counted likewise. A percentage is null where the mean size is within the margin. Agreement between methods doesn't show that they're right.", "quantities": [{"quantity": "the free-energy barrier at 25 °C, in kJ/mol, as the largest rise from the separate reactants, their complex or an intermediate", "methods_and_checks": ["Each cluster is a free molecule, whose name gives the bond that breaks after a dash, or as atoms 1 and 2 of its SMILES, and one step's rate isn't a film's etch rate. The functionals' values are def2-TZVPD single points by PySCF 2.15.1, in SMD water unless another continuum is named, on B3LYP-D4's structures, which a learned potential proposed, and with B3LYP-D4's vibrations. Any CCSD(T) is Psi4 1.11's DLPNO, with MP2's correction to the basis limit and ωB97M-V's solvation. The separate reactants are the cluster alone, and the etchant with its waters, each at 1 mol/L but for water, which is pure. Every method's barrier is along the path whose top is the lowest found by ωB97M-V, though it may start from a minimum beside that path, and every method's highest free energy is on that same path, which needn't be the lowest by the other methods. These calculations missed their check against measurements. ωB97M-V's barriers are 13 kJ/mol (17%) off on average for molecules in water, and order 49 of 53 clearly different pairs rightly, but its differences are about as far off as the measured ones are large. Against films' etch rates it's 27 kJ/mol (30%) off for Si, Ge and their compounds, and 44 (54%) too low for metals' oxides. It orders only 24 of 35 clear pairs of films rightly, and wrongly makes nitride faster than silica in dilute HF, and Ge slower than Si in H₂O₂.", "A metal starts with at most four neighbours here, fewer than it has in many solids, and so may react far more easily than its film. Its levels include its uptake of water, which is taken to be fast, so they aren't like for like with a nonmetal's. It can take up only the case's own few waters, which it shares with any second metal, so it may still have too few.", {"for": ["OH⁻", "H₃O⁺ (hydrolysis)", "F⁻", "HF₂⁻"], "about": "The continuum alone hydrates a small ion too weakly, so with few waters the separate reactants lie too high, by tens of kJ/mol where there are none, and the levels above them are too low. The barrier can still be much higher, with so little water to carry a proton or hydrate the group that leaves."}, {"for": ["OH⁻", "H₃O⁺ (hydrolysis)"], "about": "Water's own path also runs in such a bath, so a barrier above water's doesn't mean that this etchant slows the step."}], "members": [{"member": "water", "note": "Hydrolysis.", "ωB97M-V": 32.5, "PBE0-D3(BJ)": 35.1, "r²SCAN-D4": 31.4, "LC-ωPBE-D3(BJ)": 35.2, "ωB97M-V in C-PCM": 47.1}, {"member": "OH⁻", "note": "Hydrolysis.", "ωB97M-V": 19.3, "PBE0-D3(BJ)": 26.9, "r²SCAN-D4": 21.8, "LC-ωPBE-D3(BJ)": 22.1, "ωB97M-V in C-PCM": 26.6}, {"member": "H₃O⁺ (hydrolysis)", "note": "Hydrolysis. Its record lists a doubt.", "ωB97M-V": 43.8, "PBE0-D3(BJ)": 50.1, "r²SCAN-D4": 48.7, "LC-ωPBE-D3(BJ)": 43.0, "ωB97M-V in C-PCM": 79.5}, {"member": "HF", "note": "Binding first.", "ωB97M-V": 41.6, "PBE0-D3(BJ)": 40.9, "r²SCAN-D4": 35.5, "LC-ωPBE-D3(BJ)": 42.3, "ωB97M-V in C-PCM": 48.3}, {"member": "F⁻", "note": "Binding first. Its record lists a doubt.", "ωB97M-V": 22.6, "PBE0-D3(BJ)": 19.2, "r²SCAN-D4": 19.5, "LC-ωPBE-D3(BJ)": 21.3, "ωB97M-V in C-PCM": 24.1}, {"member": "HF₂⁻", "note": "Binding first. Its record lists a doubt.", "ωB97M-V": 11.3, "PBE0-D3(BJ)": 20.5, "r²SCAN-D4": 12.5, "LC-ωPBE-D3(BJ)": 15.1, "ωB97M-V in C-PCM": 2.8}, {"member": "H₃PO₄", "note": "Binding first.", "ωB97M-V": 35.9, "PBE0-D3(BJ)": 33.2, "r²SCAN-D4": 35.0, "LC-ωPBE-D3(BJ)": 36.5, "ωB97M-V in C-PCM": 44.2}], "agreement": {"margin": 4.0, "all methods": {"on_each_member's_sign": {"agree": 6, "disagree": 0, "too_close_to_tell": 1}, "on_each_pair's_order": {"agree": 15, "disagree": 0, "too_close_to_tell": 6}}, "PBE0-D3(BJ) against ωB97M-V": {"on_each_member's_sign": {"agree": 7, "disagree": 0}, "on_each_pair's_order": {"agree": 17, "disagree": 0, "too_close_to_tell": 4}, "mean_difference": 2.7, "mean_absolute_difference_as_percent_of_the_mean_size": 15.7, "mean_absolute_difference_in_changes_between_members_as_percent_of_their_mean_size": 42.1}, "r²SCAN-D4 against ωB97M-V": {"on_each_member's_sign": {"agree": 7, "disagree": 0}, "on_each_pair's_order": {"agree": 17, "disagree": 0, "too_close_to_tell": 4}, "mean_difference": -0.371, "mean_absolute_difference_as_percent_of_the_mean_size": 9.6, "mean_absolute_difference_in_changes_between_members_as_percent_of_their_mean_size": 29.9}, "LC-ωPBE-D3(BJ) against ωB97M-V": {"on_each_member's_sign": {"agree": 7, "disagree": 0}, "on_each_pair's_order": {"agree": 18, "disagree": 0, "too_close_to_tell": 3}, "mean_difference": 1.21, "mean_absolute_difference_as_percent_of_the_mean_size": 6.1, "mean_absolute_difference_in_changes_between_members_as_percent_of_their_mean_size": 15.8}, "ωB97M-V in C-PCM against ωB97M-V": {"on_each_member's_sign": {"agree": 6, "disagree": 0, "too_close_to_tell": 1}, "on_each_pair's_order": {"agree": 17, "disagree": 0, "too_close_to_tell": 4}, "mean_difference": 9.37, "mean_absolute_difference_as_percent_of_the_mean_size": 39.9, "mean_absolute_difference_in_changes_between_members_as_percent_of_their_mean_size": 103.2}}}, {"quantity": "the path's highest free energy above the separate reactants at 25 °C, in kJ/mol", "methods_and_checks": ["Each cluster is a free molecule, whose name gives the bond that breaks after a dash, or as atoms 1 and 2 of its SMILES, and one step's rate isn't a film's etch rate. The functionals' values are def2-TZVPD single points by PySCF 2.15.1, in SMD water unless another continuum is named, on B3LYP-D4's structures, which a learned potential proposed, and with B3LYP-D4's vibrations. Any CCSD(T) is Psi4 1.11's DLPNO, with MP2's correction to the basis limit and ωB97M-V's solvation. The separate reactants are the cluster alone, and the etchant with its waters, each at 1 mol/L but for water, which is pure. Every method's barrier is along the path whose top is the lowest found by ωB97M-V, though it may start from a minimum beside that path, and every method's highest free energy is on that same path, which needn't be the lowest by the other methods. These calculations missed their check against measurements. ωB97M-V's barriers are 13 kJ/mol (17%) off on average for molecules in water, and order 49 of 53 clearly different pairs rightly, but its differences are about as far off as the measured ones are large. Against films' etch rates it's 27 kJ/mol (30%) off for Si, Ge and their compounds, and 44 (54%) too low for metals' oxides. It orders only 24 of 35 clear pairs of films rightly, and wrongly makes nitride faster than silica in dilute HF, and Ge slower than Si in H₂O₂.", "A metal starts with at most four neighbours here, fewer than it has in many solids, and so may react far more easily than its film. Its levels include its uptake of water, which is taken to be fast, so they aren't like for like with a nonmetal's. It can take up only the case's own few waters, which it shares with any second metal, so it may still have too few.", {"for": ["OH⁻", "H₃O⁺ (hydrolysis)", "F⁻", "HF₂⁻"], "about": "The continuum alone hydrates a small ion too weakly, so with few waters the separate reactants lie too high, by tens of kJ/mol where there are none, and the levels above them are too low. The barrier can still be much higher, with so little water to carry a proton or hydrate the group that leaves."}, {"for": ["OH⁻", "H₃O⁺ (hydrolysis)"], "about": "Water's own path also runs in such a bath, so a barrier above water's doesn't mean that this etchant slows the step."}], "members": [{"member": "water", "ωB97M-V": 32.5, "PBE0-D3(BJ)": 35.1, "r²SCAN-D4": 30.2, "LC-ωPBE-D3(BJ)": 35.2, "ωB97M-V in C-PCM": 47.1}, {"member": "OH⁻", "ωB97M-V": -118.9, "PBE0-D3(BJ)": -123.5, "r²SCAN-D4": -133.3, "LC-ωPBE-D3(BJ)": -115.0, "ωB97M-V in C-PCM": -157.4}, {"member": "H₃O⁺ (hydrolysis)", "ωB97M-V": 43.8, "PBE0-D3(BJ)": 42.5, "r²SCAN-D4": 47.0, "LC-ωPBE-D3(BJ)": 40.3, "ωB97M-V in C-PCM": 79.5}, {"member": "HF", "ωB97M-V": 41.6, "PBE0-D3(BJ)": 40.9, "r²SCAN-D4": 24.2, "LC-ωPBE-D3(BJ)": 42.3, "ωB97M-V in C-PCM": 37.9}, {"member": "F⁻", "ωB97M-V": -72.9, "PBE0-D3(BJ)": -77.6, "r²SCAN-D4": -95.5, "LC-ωPBE-D3(BJ)": -66.4, "ωB97M-V in C-PCM": -96.2}, {"member": "HF₂⁻", "ωB97M-V": -9.2, "PBE0-D3(BJ)": -7.2, "r²SCAN-D4": -21.7, "LC-ωPBE-D3(BJ)": -1.6, "ωB97M-V in C-PCM": -24.9}, {"member": "H₃PO₄", "ωB97M-V": 28.8, "PBE0-D3(BJ)": 24.3, "r²SCAN-D4": 25.3, "LC-ωPBE-D3(BJ)": 23.7, "ωB97M-V in C-PCM": 29.1}], "agreement": {"margin": 4.0, "all methods": {"on_each_member's_sign": {"agree": 6, "disagree": 0, "too_close_to_tell": 1}, "on_each_pair's_order": {"agree": 17, "disagree": 1, "too_close_to_tell": 3}}, "PBE0-D3(BJ) against ωB97M-V": {"on_each_member's_sign": {"agree": 7, "disagree": 0}, "on_each_pair's_order": {"agree": 19, "disagree": 0, "too_close_to_tell": 2}, "mean_difference": -1.6, "mean_absolute_difference_as_percent_of_the_mean_size": 5.9, "mean_absolute_difference_in_changes_between_members_as_percent_of_their_mean_size": 5.1}, "r²SCAN-D4 against ωB97M-V": {"on_each_member's_sign": {"agree": 7, "disagree": 0}, "on_each_pair's_order": {"agree": 17, "disagree": 1, "too_close_to_tell": 3}, "mean_difference": -9.93, "mean_absolute_difference_as_percent_of_the_mean_size": 21.8, "mean_absolute_difference_in_changes_between_members_as_percent_of_their_mean_size": 15.6}, "LC-ωPBE-D3(BJ) against ωB97M-V": {"on_each_member's_sign": {"agree": 6, "disagree": 0, "too_close_to_tell": 1}, "on_each_pair's_order": {"agree": 19, "disagree": 0, "too_close_to_tell": 2}, "mean_difference": 1.83, "mean_absolute_difference_as_percent_of_the_mean_size": 8.6, "mean_absolute_difference_in_changes_between_members_as_percent_of_their_mean_size": 8.1}, "ωB97M-V in C-PCM against ωB97M-V": {"on_each_member's_sign": {"agree": 7, "disagree": 0}, "on_each_pair's_order": {"agree": 18, "disagree": 1, "too_close_to_tell": 2}, "mean_difference": -4.37, "mean_absolute_difference_as_percent_of_the_mean_size": 37.9, "mean_absolute_difference_in_changes_between_members_as_percent_of_their_mean_size": 41.4}}}, {"quantity": "the free energy of the whole reaction with the neutral reagent, between separate molecules with no explicit water at 25 °C, in kJ/mol", "methods_and_checks": ["Each cluster is a free molecule, whose name gives the bond that breaks after a dash, or as atoms 1 and 2 of its SMILES, and one step's rate isn't a film's etch rate. The functionals' values are def2-TZVPD single points by PySCF 2.15.1, in SMD water unless another continuum is named, on B3LYP-D4's structures, which a learned potential proposed, and with B3LYP-D4's vibrations. Any CCSD(T) is Psi4 1.11's DLPNO, with MP2's correction to the basis limit and ωB97M-V's solvation. The separate reactants are the cluster alone, and the etchant with its waters, each at 1 mol/L but for water, which is pure.", "Against eight measured equilibria, ωB97M-V's net reactions are 28 kJ/mol (109%) too favourable for the four in which HF replaces a borate's OH, and 6 (47%) off on average for the rest.", {"for": ["HF"], "about": "Against the NBS tables (Wagman et al., J. Phys. Chem. Ref. Data 11, Suppl. 2, 1982), ωB97M-V in SMD hydrates a lone HF 14 kJ/mol (43%) too weakly, and a water 4 kJ/mol (16%) too strongly, which by itself makes the side with HF too high."}], "members": [{"member": "water", "ωB97M-V": 1.7, "PBE0-D3(BJ)": 5.8, "r²SCAN-D4": 2.4, "LC-ωPBE-D3(BJ)": 6.6, "CCSD(T)": 15.6, "ωB97M-V in C-PCM": -2.0}, {"member": "HF", "ωB97M-V": -15.1, "PBE0-D3(BJ)": -8.4, "r²SCAN-D4": -15.9, "LC-ωPBE-D3(BJ)": -12.6, "CCSD(T)": 0.5, "ωB97M-V in C-PCM": -13.3}, {"member": "H₃PO₄", "ωB97M-V": 11.1, "PBE0-D3(BJ)": 13.2, "r²SCAN-D4": 13.8, "LC-ωPBE-D3(BJ)": 11.1, "CCSD(T)": 18.6, "ωB97M-V in C-PCM": 16.7}], "agreement": {"margin": 4.0, "all methods": {"on_each_member's_sign": {"agree": 1, "disagree": 0, "too_close_to_tell": 2}, "on_each_pair's_order": {"agree": 2, "disagree": 0, "too_close_to_tell": 1}}, "PBE0-D3(BJ) against ωB97M-V": {"on_each_member's_sign": {"agree": 2, "disagree": 0, "too_close_to_tell": 1}, "on_each_pair's_order": {"agree": 3, "disagree": 0}, "mean_difference": 4.3, "mean_absolute_difference_as_percent_of_the_mean_size": 46.2, "mean_absolute_difference_in_changes_between_members_as_percent_of_their_mean_size": 17.6}, "r²SCAN-D4 against ωB97M-V": {"on_each_member's_sign": {"agree": 2, "disagree": 0, "too_close_to_tell": 1}, "on_each_pair's_order": {"agree": 3, "disagree": 0}, "mean_difference": 0.867, "mean_absolute_difference_as_percent_of_the_mean_size": 15.1, "mean_absolute_difference_in_changes_between_members_as_percent_of_their_mean_size": 13.4}, "LC-ωPBE-D3(BJ) against ωB97M-V": {"on_each_member's_sign": {"agree": 2, "disagree": 0, "too_close_to_tell": 1}, "on_each_pair's_order": {"agree": 3, "disagree": 0}, "mean_difference": 2.47, "mean_absolute_difference_as_percent_of_the_mean_size": 26.5, "mean_absolute_difference_in_changes_between_members_as_percent_of_their_mean_size": 18.7}, "CCSD(T) against ωB97M-V": {"on_each_member's_sign": {"agree": 1, "disagree": 0, "too_close_to_tell": 2}, "on_each_pair's_order": {"agree": 2, "disagree": 0, "too_close_to_tell": 1}, "mean_difference": 12.3, "mean_absolute_difference_as_percent_of_the_mean_size": 132.6, "mean_absolute_difference_in_changes_between_members_as_percent_of_their_mean_size": 30.9}, "ωB97M-V in C-PCM against ωB97M-V": {"on_each_member's_sign": {"agree": 2, "disagree": 0, "too_close_to_tell": 1}, "on_each_pair's_order": {"agree": 3, "disagree": 0}, "mean_difference": 1.23, "mean_absolute_difference_as_percent_of_the_mean_size": 39.8, "mean_absolute_difference_in_changes_between_members_as_percent_of_their_mean_size": 35.5}}}]}